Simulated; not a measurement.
{"material": "PbHf₀.₅Ti₀.₅O₃/BaSnO₃ on NdScO₃(001)", "family": "junctions of perovskite oxides", "design": {"substrate": "NdScO3", "face": "001", "first": "PbHf0.5Ti0.5O3", "second": "BaSnO3"}, "junction": "PbHf₀.₅Ti₀.₅O₃/BaSnO₃ on NdScO₃(001)", "structure": "perovskite", "substrate": "NdScO₃", "face": "(001)", "method": {"program": "dft", "version": "0.2.0 for most permittivities and relaxations of superlattices", "settings": "PAW at 520 eV. Each layer is relaxed in r²SCAN as a strained bulk crystal. Its band edges are those of a dielectric-dependent hybrid, which is PBE0 with its share of exact exchange set once to the inverse of the layer's electronic permittivity in r²SCAN. r²SCAN adds the shifts from a finer k-mesh and from spin–orbit coupling. The potentials at the atoms of an r²SCAN superlattice line up the two layers, whose middles are held while the interfaces relax, and the barriers are the mean of its two interfaces'."}, "check_against_measurements": {"summary": "The barrier for holes was compared with five measured junctions (Schafranek et al., 2011; Treske et al., 2015; Baniecki et al., 2017; Kim et al., 2019; Hoffmann et al., 2026), which are too few for a verdict. Two of the five are photoemission values that their authors think 0.3 and 0.4 eV too small, and two more junctions were left out since laboratories disagree. Its mean error was 0.58 eV in a value, more than the measured values' mean size of 0.34 eV, and 0.43 eV in a change between two junctions, which beats predicting no change (0.73 eV) only through one of the five. Two barriers calculated as 1.1 eV were measured as 0.16 and 0.30 eV, and one calculated as −0.54 eV as 0.15 eV. HSE06, which hadn't been chosen beforehand, did better on the same five, with 0.37 eV in a value and 0.16 eV in a change. The barrier for electrons did worse than predicting no change, with a mean error of 1.2 eV on six junctions, whose values were derived from valence offsets and gaps, or from tunnelling fits that their authors call underestimates (Kim et al., 2017 and 2019; Cho et al., 2021). Alloys and the gaps are unchecked.", "properties": {"barrier for holes": {"bar": "missed, with too few cases, an error in a change of 0.43 eV, against a bar of 0.35 and 0.73 for predicting no change, and an error in a value of 0.58 eV, against a bar of 0.17", "least_change_taken_as_resolved": "0.75 eV"}}, "failed": {"barrier for electrons": "an error in a change of 0.83 eV, against a bar of 0.13 and 0.27 for predicting no change"}}, "warnings": "An alloy is one small ordered cell, the interfaces are undoped, and the atoms don't vibrate. Whether a layer could be grown, or would relax its strain, separate or take another structure, is untested. Each bulk layer keeps a centre of inversion, so a ferroelectric is calculated unpolarised. The superlattice's free planes can polarise. In five junctions with a titanate, barring their moves in the plane changed the r²SCAN line-up by up to 0.05 eV. Relaxed in the DFT code's r²SCAN, eleven alloys' lattice constants lay from 0.1% below to 0.8% above the interpolated ones, so an alloy's strains can be out by that much. Two B cations in equal amounts are in rock-salt order, whose gap may be far from a random alloy's. The layers share an AO plane at one interface and a BO₂ plane at the other, and the barriers are the mean of the two. Those planes leave no charge even where the cations' valences differ, so any electron gas is left out.", "definitions": "The barrier for electrons is the second layer's conduction edge less the first's, and that for holes is the first's valence edge less the second's. Of the four methods, the last is the result, and the only one that the check against measurements speaks of. The substrate only sets the lattice in the plane. Strain is positive under tension, against a lattice that in an alloy is interpolated linearly between calculated ones.", "barriers_from_the_first_layer_into_the_second_eV": {"r²SCAN": {"electrons": -1.113, "holes": 0.698}, "HSE06": {"electrons": -1.453, "holes": 1.12}, "dielectric-dependent hybrid": {"electrons": -1.178, "holes": 1.485}, "that hybrid with spin–orbit coupling": {"electrons": -1.128, "holes": 1.476}}, "calculated_alignment": "staggered (type II)", "layers": [{"material": "PbHf₀.₅Ti₀.₅O₃", "is_an_ordered_model_of_an_alloy": true, "strains_along_the_cell_vectors_in_the_plane_percent": [-0.11, -0.11], "principal_strains_in_the_plane_percent": [-0.11, -0.11], "strain_along_the_growth_percent": 0.31, "mean_bonds_A": {"Hf–O": 2.082, "Ti–O": 1.974}, "mean_B_O_B_angles_degrees": {"in the plane": 164.9, "across the plane": 167.5}, "electronic_permittivity_r2scan": 6.6, "share_of_exact_exchange": 0.152, "orbitals_of_the_edges_r2scan": {"valence": {"O 2p": 0.758, "Pb 6s": 0.237}, "conduction": {"O 2p": 0.012, "Hf 5d": 0.172, "Ti 3d": 0.787, "Pb 6p": 0.028}}, "gap_eV": {"r²SCAN": 2.508, "HSE06": 3.382, "dielectric-dependent hybrid": 3.318, "that hybrid with spin–orbit coupling": 3.284}, "structure_before_relaxing_A": {"symbols": ["O", "O", "O", "O", "O", "O", "O", "O", "O", "O", "O", "O", "Hf", "Ti", "Ti", "Hf", "Pb", "Pb", "Pb", "Pb"], "cell": [[5.683, 0.0, 0.0], [0.0, 5.683, 0.0], [0.0, 0.0, 8.051096]], "positions": [[1.278675, 1.562825, -0.201264], [4.120175, 1.278675, 0.201264], [1.562825, 4.404325, -0.201264], [4.404325, 4.120175, 0.201264], [0.284169, 0.0, 2.012774], [2.557331, 2.8415, 2.012774], [1.562825, 1.278675, 4.226812], [4.404325, 1.562825, 3.824284], [1.278675, 4.120175, 4.226812], [4.120175, 4.404325, 3.824284], [-0.284169, 0.0, 6.038322], [3.125669, 2.8415, 6.038322], [0.0, 0.0, 0.0], [2.8415, 2.8415, 0.0], [0.0, 0.0, 4.025548], [2.8415, 2.8415, 4.025548], [2.8415, 0.0, 2.012774], [0.0, 2.8415, 2.012774], [2.8415, 0.0, 6.038322], [0.0, 2.8415, 6.038322]]}, "structure_after_relaxing_A": {"symbols": ["O", "O", "O", "O", "O", "O", "O", "O", "O", "O", "O", "O", "Hf", "Ti", "Ti", "Hf", "Pb", "Pb", "Pb", "Pb"], "cell": [[5.683, 0.0, 0.0], [0.0, 5.683, 0.0], [-0.00344, -0.050218, 8.070968]], "positions": [[1.286389, 1.579457, 8.044913], [4.065422, 1.302356, 0.189098], [1.614138, 4.330425, 7.881869], [4.393171, 4.053324, 0.026054], [0.165398, -0.158526, 2.070934], [2.674383, 2.974917, 1.964549], [1.549951, 1.186715, 4.061538], [4.457358, 1.514034, 3.846386], [1.222202, 4.118747, 4.224582], [4.129609, 4.446067, 4.009429], [5.514163, 0.108307, 6.000033], [3.005178, 2.657865, 6.106418], [0.0, -0.0, -0.0], [2.8415, 2.8415, -0.0], [-0.00172, -0.025109, 4.035484], [2.83978, 2.816391, 4.035484], [2.818397, -0.04593, 2.04203], [0.021383, 2.862321, 1.993454], [2.861163, -0.004288, 6.028938], [-0.024823, 2.770461, 6.077514]]}}, {"material": "BaSnO₃", "is_an_ordered_model_of_an_alloy": false, "strains_along_the_cell_vectors_in_the_plane_percent": [-2.72, -2.72], "principal_strains_in_the_plane_percent": [-2.72, -2.72], "strain_along_the_growth_percent": 2.09, "mean_bonds_A": {"Sn–O": 2.046}, "mean_B_O_B_angles_degrees": {"in the plane": 171.5, "across the plane": 179.9}, "electronic_permittivity_r2scan": 4.25, "share_of_exact_exchange": 0.235, "orbitals_of_the_edges_r2scan": {"valence": {"O 2p": 0.995}, "conduction": {"O 2s": 0.259, "O 2p": 0.055, "Sn 5s": 0.634, "Ba 5s": 0.008, "Ba 6s": 0.045}}, "gap_eV": {"r²SCAN": 2.093, "HSE06": 3.049, "dielectric-dependent hybrid": 3.625, "that hybrid with spin–orbit coupling": 3.632}, "structure_before_relaxing_A": {"symbols": ["O", "O", "O", "O", "O", "O", "O", "O", "O", "O", "O", "O", "Sn", "Sn", "Sn", "Sn", "Ba", "Ba", "Ba", "Ba"], "cell": [[5.683, 0.0, 0.0], [0.0, 5.683, 0.0], [0.0, 0.0, 8.399927]], "positions": [[1.278675, 1.562825, -0.209994], [4.120175, 1.278675, 0.209994], [1.562825, 4.404325, -0.209994], [4.404325, 4.120175, 0.209994], [0.284156, 0.0, 2.099982], [2.557344, 2.8415, 2.099982], [1.562825, 1.278675, 4.409958], [4.404325, 1.562825, 3.98997], [1.278675, 4.120175, 4.409958], [4.120175, 4.404325, 3.98997], [-0.284156, 0.0, 6.299945], [3.125656, 2.8415, 6.299945], [0.0, 0.0, 0.0], [2.8415, 2.8415, 0.0], [0.0, 0.0, 4.199964], [2.8415, 2.8415, 4.199964], [2.8415, 0.0, 2.099982], [0.0, 2.8415, 2.099982], [2.8415, 0.0, 6.299945], [0.0, 2.8415, 6.299945]]}, "structure_after_relaxing_A": {"symbols": ["O", "O", "O", "O", "O", "O", "O", "O", "O", "O", "O", "O", "Sn", "Sn", "Sn", "Sn", "Ba", "Ba", "Ba", "Ba"], "cell": [[5.683, 0.0, 0.0], [0.0, 5.683, 0.0], [0.0, -0.00079, 8.434666]], "positions": [[1.314702, 1.526013, 8.433425], [4.156202, 1.314697, 0.001241], [1.526798, 4.367513, 8.433425], [4.368298, 4.156197, 0.001241], [0.001908, -0.000198, 2.108667], [2.839592, 2.841302, 2.108667], [1.526798, 1.314302, 4.218574], [4.368298, 1.526408, 4.216092], [1.314702, 4.155802, 4.218574], [4.156202, 4.367908, 4.216092], [5.681092, -0.000593, 6.326], [2.843408, 2.840907, 6.326], [-0.0, 0.0, -0.0], [2.8415, 2.8415, -0.0], [-0.0, -0.000395, 4.217333], [2.8415, 2.841105, 4.217333], [2.841884, -0.000198, 2.108667], [-0.000384, 2.841302, 2.108667], [2.841116, -0.000593, 6.326], [0.000384, 2.840907, 6.326]]}}], "superlattice": {"thicknesses_A": {"BaSnO₃": 23.2, "PbHf₀.₅Ti₀.₅O₃": 26.2}, "atoms_held": [1, 3, 6, 8, 11, 14, 17, 20, 23, 26, 29, 31, 34, 36, 39, 42, 45, 48, 51, 53, 56, 59, 63, 66, 70, 73, 76, 79, 82, 85, 89, 92, 95, 98, 102, 105, 108, 111, 115, 118], "structure_before_relaxing_A": {"symbols": ["O", "O", "O", "O", "O", "O", "O", "O", "O", "O", "O", "O", "O", "O", "O", "O", "O", "O", "O", "O", "O", "O", "O", "O", "O", "O", "O", "O", "O", "O", "O", "O", "O", "Sn", "Sn", "Sn", "Sn", "Sn", "Sn", "Sn", "Sn", "Sn", "Sn", "Sn", "Ba", "Ba", "Ba", "Ba", "Ba", "Ba", "Ba", "Ba", "Ba", "Ba", "Ba", "O", "O", "O", "O", "O", "O", "O", "O", "O", "O", "O", "O", "O", "O", "O", "O", "O", "O", "O", "O", "O", "O", "O", "O", "O", "O", "O", "O", "O", "O", "O", "O", "O", "O", "O", "O", "O", "O", "O", "Hf", "Hf", "Hf", "Ti", "Ti", "Ti", "Ti", "Ti", "Ti", "Ti", "Hf", "Hf", "Hf", "Pb", "Pb", "Pb", "Pb", "Pb", "Pb", "Pb", "Pb", "Pb", "Pb", "Pb", "Pb", "Pb"], "cell": [[5.683, 0.0, 0.0], [0.0, 5.683, 0.0], [-0.01118, -0.165381, 49.425978]], "positions": [[1.303522, 1.361422, 49.424736], [1.314702, 1.526013, 8.433425], [1.314702, 1.525223, 16.868091], [4.156202, 1.313907, 8.435907], [4.156202, 1.313117, 16.870573], [1.515618, 4.202922, 49.424736], [1.526798, 4.367513, 8.433425], [1.526798, 4.366723, 16.868091], [4.368298, 4.155407, 8.435907], [4.368298, 4.154617, 16.870573], [0.001908, -0.000198, 2.108667], [0.001908, -0.000988, 10.543333], [0.001908, -0.001778, 18.977999], [2.839592, 2.841302, 2.108667], [2.839592, 2.840512, 10.543333], [2.839592, 2.839722, 18.977999], [1.526798, 1.314302, 4.218574], [1.526798, 1.313512, 12.65324], [1.526798, 1.312722, 21.087906], [4.368298, 1.526408, 4.216092], [4.368298, 1.525618, 12.650758], [4.368298, 1.524828, 21.085424], [1.314702, 4.155802, 4.218574], [1.314702, 4.155012, 12.65324], [1.314702, 4.154222, 21.087906], [4.156202, 4.367908, 4.216092], [4.156202, 4.367118, 12.650758], [4.156202, 4.366328, 21.085424], [5.681092, -0.000593, 6.326], [-0.001908, -0.001383, 14.760666], [2.843408, 2.840907, 6.326], [2.843408, 2.840117, 14.760666], [2.843408, 2.839327, 23.195332], [-0.0, 0.0, -0.0], [-0.0, -0.00079, 8.434666], [-0.0, -0.00158, 16.869332], [2.8415, 2.84071, 8.434666], [2.8415, 2.83992, 16.869332], [-0.0, -0.000395, 4.217333], [-0.0, -0.001185, 12.651999], [-0.0, -0.001975, 21.086665], [2.8415, 2.841105, 4.217333], [2.8415, 2.840315, 12.651999], [2.8415, 2.839525, 21.086665], [2.841884, -0.000198, 2.108667], [2.841884, -0.000988, 10.543333], [2.841884, -0.001778, 18.977999], [-0.000384, 2.841302, 2.108667], [-0.000384, 2.840512, 10.543333], [-0.000384, 2.839722, 18.977999], [2.841116, -0.000593, 6.326], [2.841116, -0.001383, 14.760666], [0.000384, 2.840907, 6.326], [0.000384, 2.840117, 14.760666], [0.000384, 2.839327, 23.195332], [1.288969, 1.614948, 25.187019], [1.285529, 1.56473, 33.257987], [1.282089, 1.514512, 41.328955], [4.064562, 1.287629, 25.402172], [4.061122, 1.237411, 33.47314], [4.057682, 1.187193, 41.544108], [4.065422, 1.302356, 0.189098], [1.616718, 4.365916, 25.023975], [1.613278, 4.315698, 33.094943], [1.609838, 4.26548, 41.165911], [4.392311, 4.038597, 25.239128], [4.388871, 3.988379, 33.310096], [4.385431, 3.938161, 41.381064], [4.393171, 4.053324, 0.026054], [0.164538, 5.509747, 27.284008], [0.161098, 5.459529, 35.354976], [0.157658, 5.409311, 43.425944], [2.673523, 2.96019, 27.177623], [2.670083, 2.909972, 35.248591], [2.666643, 2.859754, 43.319559], [1.549091, 1.171988, 29.274612], [1.545651, 1.12177, 37.34558], [1.542211, 1.071552, 45.416548], [4.456498, 1.499307, 29.05946], [4.453058, 1.449089, 37.130428], [4.449618, 1.398871, 45.201396], [1.221342, 4.10402, 29.437656], [1.217902, 4.053802, 37.508624], [1.214462, 4.003584, 45.579592], [4.128749, 4.43134, 29.222503], [4.125309, 4.381122, 37.293471], [4.121869, 4.330904, 45.364439], [5.516743, 0.143798, 23.142139], [5.513303, 0.09358, 31.213107], [5.509863, 0.043362, 39.284075], [5.506423, -0.006856, 47.355043], [3.004318, 2.643138, 31.319492], [3.000878, 2.59292, 39.39046], [2.997438, 2.542702, 47.461428], [-0.00086, -0.014727, 25.213074], [-0.0043, -0.064945, 33.284042], [-0.00774, -0.115163, 41.35501], [2.84064, 2.826773, 25.213074], [2.8372, 2.776555, 33.284042], [2.83376, 2.726337, 41.35501], [2.8415, 2.8415, 0.0], [-0.00258, -0.039836, 29.248558], [-0.00602, -0.090054, 37.319526], [-0.00946, -0.140272, 45.390494], [2.83892, 2.801664, 29.248558], [2.83548, 2.751446, 37.319526], [2.83204, 2.701228, 45.390494], [2.817537, -0.060657, 27.255104], [2.814097, -0.110875, 35.326072], [2.810657, 5.521907, 43.39704], [0.020523, 2.847594, 27.206528], [0.017083, 2.797376, 35.277496], [0.013643, 2.747158, 43.348464], [2.863743, 0.031203, 23.171044], [2.860303, -0.019015, 31.242012], [2.856863, -0.069233, 39.31298], [2.853423, -0.119451, 47.383948], [5.657317, 2.755734, 31.290588], [5.653877, 2.705516, 39.361556], [5.650437, 2.655298, 47.432524]]}, "structure_after_relaxing_A": {"symbols": ["O", "O", "O", "O", "O", "O", "O", "O", "O", "O", "O", "O", "O", "O", "O", "O", "O", "O", "O", "O", "O", "O", "O", "O", "O", "O", "O", "O", "O", "O", "O", "O", "O", "Sn", "Sn", "Sn", "Sn", "Sn", "Sn", "Sn", "Sn", "Sn", "Sn", "Sn", "Ba", "Ba", "Ba", "Ba", "Ba", "Ba", "Ba", "Ba", "Ba", "Ba", "Ba", "O", "O", "O", "O", "O", "O", "O", "O", "O", "O", "O", "O", "O", "O", "O", "O", "O", "O", "O", "O", "O", "O", "O", "O", "O", "O", "O", "O", "O", "O", "O", "O", "O", "O", "O", "O", "O", "O", "O", "Hf", "Hf", "Hf", "Ti", "Ti", "Ti", "Ti", "Ti", "Ti", "Ti", "Hf", "Hf", "Hf", "Pb", "Pb", "Pb", "Pb", "Pb", "Pb", "Pb", "Pb", "Pb", "Pb", "Pb", "Pb", "Pb"], "cell": [[5.683, 0.0, 0.0], [0.0, 5.683, 0.0], [-0.01118, -0.165381, 49.425978]], "positions": [[1.40479, 1.333123, 49.440583], [1.314702, 1.526013, 8.433425], [1.312998, 1.525264, 16.864574], [4.156202, 1.313907, 8.435907], [4.156267, 1.312927, 16.873453], [1.476021, 4.096942, 49.386875], [1.526798, 4.367513, 8.433425], [1.527656, 4.368144, 16.857], [4.368298, 4.155407, 8.435907], [4.368171, 4.153946, 16.869715], [0.027435, -0.018566, 2.100025], [0.001908, -0.000988, 10.543333], [0.010765, -0.012232, 18.974501], [2.81972, 2.865647, 2.060261], [2.839592, 2.840512, 10.543333], [2.825187, 2.844598, 18.977314], [1.526426, 1.318378, 4.199542], [1.526798, 1.313512, 12.65324], [1.599321, 1.235503, 21.13667], [4.366254, 1.524273, 4.178228], [4.368298, 1.525618, 12.650758], [4.436767, 1.594645, 21.02134], [1.317195, 4.157874, 4.219813], [1.314702, 4.155012, 12.65324], [1.252463, 4.089662, 21.088256], [4.159879, 4.367582, 4.196245], [4.156202, 4.367118, 12.650758], [4.072288, 4.440854, 21.113792], [5.677864, 0.005301, 6.31944], [-0.001908, -0.001383, 14.760666], [2.849029, 2.837027, 6.316035], [2.843408, 2.840117, 14.760666], [2.884345, 2.835326, 23.197072], [0.005621, 0.00382, 0.014702], [0.0, -0.00079, 8.434666], [0.000172, -0.002533, 16.864265], [2.8415, 2.84071, 8.434666], [2.840022, 2.839947, 16.868513], [0.003304, -0.000236, 4.209523], [0.0, -0.001185, 12.651999], [-0.001717, -0.001387, 21.076253], [2.84182, 2.844335, 4.192548], [2.8415, 2.840315, 12.651999], [2.842341, 2.829131, 21.094062], [2.845277, 0.005125, 2.076005], [2.841884, -0.000988, 10.543333], [2.841783, -0.002003, 18.978396], [0.003265, 2.842623, 2.075816], [-0.000384, 2.840512, 10.543333], [0.000713, 2.840585, 18.953354], [2.841537, -0.000554, 6.314969], [2.841116, -0.001383, 14.760666], [0.000401, 2.840829, 6.315208], [0.000384, 2.840117, 14.760666], [0.007792, 2.837434, 23.176566], [1.338407, 1.581428, 25.220316], [1.285529, 1.56473, 33.257987], [1.281719, 1.512326, 41.336344], [4.107778, 1.349577, 25.280558], [4.061122, 1.237411, 33.47314], [4.052479, 1.181186, 41.538545], [4.187187, 1.416678, 0.098111], [1.589684, 4.355591, 25.099102], [1.613278, 4.315698, 33.094943], [1.608795, 4.263823, 41.192669], [4.332766, 4.109169, 25.26191], [4.388871, 3.988379, 33.310096], [4.385706, 3.936401, 41.385912], [4.266578, 4.195102, 0.030482], [0.139399, 5.531308, 27.293913], [0.161098, 5.459529, 35.354976], [0.13251, 5.430159, 43.447651], [2.702904, 2.943017, 27.177462], [2.670083, 2.909972, 35.248591], [2.685955, 2.83987, 43.337584], [1.574004, 1.152846, 29.279947], [1.545651, 1.12177, 37.34558], [1.572628, 1.036753, 45.43419], [4.497172, 1.530806, 29.090989], [4.453058, 1.449089, 37.130428], [4.480559, 1.430364, 45.287498], [1.207708, 4.081359, 29.400453], [1.217902, 4.053802, 37.508624], [1.16135, 3.954367, 45.55196], [4.116411, 4.450139, 29.224098], [4.125309, 4.381122, 37.293471], [4.085592, 4.365012, 45.392994], [5.580837, 0.010068, 23.149574], [5.52949, 0.079745, 31.213355], [5.509863, 0.043362, 39.284075], [5.544872, -0.04141, 47.388349], [2.999363, 2.654808, 31.31895], [3.000878, 2.59292, 39.39046], [2.923773, 2.59605, 47.487983], [0.007452, -0.003584, 25.231774], [-0.0043, -0.064945, 33.284042], [-0.010253, -0.113467, 41.360522], [2.839612, 2.819238, 25.193206], [2.8372, 2.776555, 33.284042], [2.836811, 2.724746, 41.363935], [2.854926, 2.846633, 0.042938], [-0.003834, -0.027314, 29.255505], [-0.00602, -0.090054, 37.319526], [0.002961, -0.146504, 45.412452], [2.848066, 2.793483, 29.245155], [2.83548, 2.751446, 37.319526], [2.834868, 2.706728, 45.41879], [2.817899, -0.101962, 27.206834], [2.814097, -0.110875, 35.326072], [2.808821, 5.525783, 43.40732], [0.04569, 2.879296, 27.241975], [0.017083, 2.797376, 35.277496], [0.018735, 2.750241, 43.374308], [2.894092, -0.064705, 23.177075], [2.85651, -0.029466, 31.239136], [2.856863, -0.069233, 39.31298], [2.889831, -0.100019, 47.446166], [5.661785, 2.761405, 31.29021], [5.653877, 2.705516, 39.361556], [5.668995, 2.648991, 47.459898]]}}, "run_times": ["r²SCAN relaxation of a strained layer in the DFT code, 4 runs (20 atoms): 24 to 175 s each on 16 vCPUs (AMD EPYC, Intel Xeon).", "r²SCAN bands and permittivity of a strained layer in the DFT code, 2 runs (20 atoms): 74 to 226 s each on 16 vCPUs (AMD EPYC, Intel Xeon).", "r²SCAN, HSE06, dielectric-dependent hybrid and spin–orbit levels of a strained layer in the DFT code, 2 runs (20 atoms): 117 to 257 s each on 16 vCPUs (AMD EPYC, Intel Xeon).", "r²SCAN relaxation of the superlattice (120 atoms): 382 s on 16 vCPUs (Intel Xeon)."]}